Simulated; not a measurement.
{"formula": "ZnGa2O4", "space_group": "Fd-3m", "property": "the gap in a hybrid whose exact exchange follows the crystal's screening at every distance", "method": {"name": "a range-separated dielectric-dependent hybrid, starting from the crystal as relaxed in r²SCAN", "program": "dft", "run_in": "DD-RSH-CAM with spin–orbit coupling", "in_general": "DD-RSH-CAM (Chen et al., 2018, Phys. Rev. Materials 2, 073803) has full exact exchange at short range, and at long range a share 1/ε∞, by r²SCAN. Elements beyond Ni bring spin–orbit coupling, except beside some lanthanides. Zero-point motion is omitted. On 37 semiconductors without O or Cu, at measured cells, its mean error was 0.16 eV, and plain HSE06's 0.22. Many oxides' gaps are 0.5 to 1 eV too wide. The DFT code gives the permittivity, the screening and the levels. Our own scripts fit the range, and find the band edges, taking levels between the k-mesh's points from a like hybrid of shorter range."}, "notes": ["The DFT code calculated the crystal as relaxed in r²SCAN, with no atom moved, and made its orbitals self-consistent in the dielectric-dependent hybrid DD-RSH-CAM. Here its share of exact exchange falls from 100% at short range to 26.0% at long range, and the rest is PBE's. The share is half way down when two electrons are 0.32 Å apart.", "The share at long range is the inverse of the electronic permittivity, which by perturbation theory in r²SCAN is 3.85."], "structure": {"origin_choice": 2, "cell": {"a": 8.328}, "sites": [["Zn", "8a", 0.125, 0.125, 0.125], ["Ga", "16d", 0.5, 0.5, 0.5], ["O", "32e", 0.2616, 0.2616, 0.2616]], "relaxed_in": "r²SCAN", "starting_structure": "a calculated one from the Materials Project"}, "values": {"band_gap_by_DD-RSH-CAM_in_eV": 5.84, "excess_of_the_least_direct_gap_over_the_band_gap_by_DD-RSH-CAM_in_eV": 0.18, "electronic_permittivity_by_r²SCAN": 3.85, "inverse_range_of_the_screening_in_Å⁻¹": 1.48}, "notes_on_the_results": {"notes": ["The inverse range, μ = 1.48 Å⁻¹, is fitted to the screening, as calculated at 608 wavevectors in the random-phase approximation on r²SCAN's bands.", "Band gap in DD-RSH-CAM, with spin–orbit coupling: 5.84 eV, indirect, from a point near k = (0.56, 0.56, 0) to Γ. The least direct gap is 6.02 eV, at Γ. Without the coupling the band gap is the same. Here k is in the reciprocal axes of the conventional cell."]}, "run_times": {"this_calculation": ["r²SCAN DFPT permittivity and Born charges with their ground state (14 atoms, 4×4×4 k-mesh, 6×6×6 k-mesh for the field's response in a reduced basis): 2.1 min on 4 vCPUs (Intel Xeon).", "RPA@r²SCAN dielectric matrix at one q-point with its ground state (14 atoms, 4 k-points, 1,296 empty bands, 150 eV screening cutoff): 11 s on 16 vCPUs (Intel Xeon).", "DD-RSH-CAM single point (14 atoms, 4×4×4 k-mesh): 28 s on 16 vCPUs (Intel Xeon).", "DD-RSH-CAM's screened stand-in single point with band energies (14 atoms, 4×4×4 k-mesh, bands at 1 k-point): 18 s on 16 vCPUs (Intel Xeon).", "r²SCAN+SOC single point with band energies (14 atoms, 4×4×4 k-mesh, with a search for the band edges over many further k-points): 60 s on 16 vCPUs (Intel Xeon).", "DD-RSH-CAM+SOC single point (14 atoms, 4×4×4 k-mesh): 4.1 min on 16 vCPUs (Intel Xeon).", "DD-RSH-CAM's screened stand-in+SOC single point with band energies (14 atoms, 4×4×4 k-mesh, bands at 2 k-points): 7.6 min on 16 vCPUs (Intel Xeon).", "Together these used 3.8 vCPU-hours."]}}